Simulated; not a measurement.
{"formula": "IrO(PO4)", "space_group": "C2/c", "property": "Bader charges", "method": {"name": "r²SCAN, with Bader's analysis of the density", "program": "our DFT code", "known_error": "In our tests on over 100 crystals, our DFT code's and VASP's mean charges of an element differed by 0.01 e in the median, and by about 0.3 e at most, in perchlorates, where our DFT code's match a calculation with all the electrons."}, "notes": ["Sites are numbered by element in the order of the structure's list, and are given only where an element's atoms differ by 0.05 e or more.", "A Bader charge is not an oxidation state: in a salt it's usually smaller, and in an alloy it also counts how the atoms share the space.", "Our own script averages the atoms' charges, and gives any maximum of the density on a bond between two like atoms of a non-metal or metalloid to those atoms.", "Electrons between the atoms, as in an electride, count as an atom's unless the density has a maximum there.", "The values leave out spin–orbit coupling.", "The remaining notes are on the crystal's structure and ground state.", "Without a U, r²SCAN can turn an insulating oxide or halide with moments into a metal.", "The magnetic orders were compared without spin–orbit coupling, which is strong on Ir, and can change which is lowest.", "r²SCAN can give a metal moments that are too large, or that the real one lacks, and can choose the wrong order."], "caution": "The crystal's structure or ground state is in some doubt; see the notes after the results.", "structure": {"cell": {"a": 6.583, "b": 8.065, "c": 7.004, "beta": 115.72}, "sites": [["Ir", "4a", 0, 0, 0], ["P", "4e", 0, 0.3251, 0.25], ["O", "4e", 0, 0.9208, 0.25], ["O", "8f", 0.1084, 0.2187, 0.1364], ["O", "8f", 0.1818, 0.437, 0.4115]], "relaxed_in": "r²SCAN", "starting_structure": "a calculated one from the Alexandria database"}, "values": {"mean_charges_e": {"Ir": 2.2, "P": 3.88, "O": -1.22}, "charges_of_unlike_sites_e": {"O1": -0.75, "O2": -1.33, "O3": -1.34}, "mean_basin_volumes_Å3": {"Ir": 11.2, "P": 2.8, "O": 13.9}}, "ground_state": {"method": "r²SCAN", "program": "our DFT code", "energy_above_hull_meV_per_atom": 7, "magnetic_order": "ferromagnetic"}, "notes_on_the_results": {"notes": ["The remaining notes are on the crystal's structure and ground state.", "By the formula's charges, its Ir has four 5d electrons, and in an octahedron spin–orbit coupling usually leaves such an ion with no moment (J = 0). So the real crystal may well have no moments on Ir, and no order of them. In our tests K₂OsBr₆ and Ba₂YIrO₆ kept their moments even with the coupling, though both are really non-magnetic (Warzanowski et al., doi:10.1103/PhysRevB.108.125120, 2023; and Hammerath et al., arXiv:1707.06027, 2017)."]}, "run_times": {"this_property": ["Our DFT code, r²SCAN single point with Bader charges (14 atoms, 588 k-points, spin-polarised): 39 s on 16 vCPUs (AMD EPYC)."]}}